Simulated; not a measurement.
{"formula": "BaFePu2N4", "space_group": "Cmcm", "property": "electric field gradients and quadrupole couplings", "method": {"name": "r²SCAN", "program": "dft", "known_error": "In our tests on 74 crystals, none a known magnet or with a U, 83 quadrupole couplings lay typically 10% from the measured ones, but small ones can be far off, and in four salts with nearly degenerate d orbitals Fe's Mössbauer splittings were mostly 1.6 to 3 times too large."}, "notes": ["The gradients are for atoms at rest. Vzz is the tensor's principal value of largest size. A coupling is the size of eQVzz/h, for the isotope's tabulated quadrupole moment Q (Stone, IAEA, INDC(NDS)-0833, 2021). A site's number counts its element's sites in the structure's order.", "Spin–orbit coupling is left out, which can move the gradients at and beside Pu. In our tests it moved some heavy elements' by next to nothing, and Bi's in Bi₂Se₃ by over half.", "The gradients are those of the magnetic state, whose order, uneven filling of the orbitals or slight distortion can give a site a gradient or an asymmetry that the structure's symmetry forbids. Where it makes a site's atoms differ, the largest is given. An NQR line leaves out the hyperfine field of that order, which would split it.", "The remaining notes are on the crystal's structure and ground state.", "A partly filled 5f shell has several states in r²SCAN, and a calculation can end in one that is up to 0.1 eV per atom above the lowest, with another gap and another ranking of the magnetic orders. In our tests, r²SCAN's volumes for metals with moments on plutonium ran from 6% too small to 10% too large.", "The ground state's moments on plutonium are the spins alone, without the orbital moments that spin–orbit coupling brings. The real moments on plutonium, and their order, may be quite different, and in many such metals they vanish.", "DFT can miss strong correlation in the 5f bands of plutonium, so the real states at the Fermi level may be quite different.", "r²SCAN can give a metal moments that are too large, or that the real one lacks, and can choose the wrong order."], "caution": "Some of these results are doubtful; see the notes after them.", "values": {"sites": {"Ba": {"Vzz_1e21_V_per_m2": 11.6, "asymmetry": 0.68, "isotope": "137Ba", "quadrupole_coupling_size_MHz": 66.2, "highest_NQR_line_MHz": 35.5}, "Fe": {"Vzz_1e21_V_per_m2": -6.95, "asymmetry": 0.63}, "Pu": {"Vzz_1e21_V_per_m2": null}, "N1": {"Vzz_1e21_V_per_m2": 3.12, "asymmetry": 0.03, "Vzz_axis": "at 86° to its shortest bond (to Pu)", "isotope": "14N", "quadrupole_coupling_size_MHz": 1.54, "highest_NQR_line_MHz": 1.17}, "N2": {"Vzz_1e21_V_per_m2": -1.8, "asymmetry": 0.58, "Vzz_axis": "along c", "isotope": "14N", "quadrupole_coupling_size_MHz": 0.892, "highest_NQR_line_MHz": 0.797}, "N3": {"Vzz_1e21_V_per_m2": 1.11, "asymmetry": 0.63, "Vzz_axis": "at 60° to its shortest bond (to Fe)", "isotope": "14N", "quadrupole_coupling_size_MHz": 0.549, "highest_NQR_line_MHz": 0.498}}}, "structure": {"cell": {"a": 3.525, "b": 12.046, "c": 11.746}, "sites": [["Ba", "4c", 0, 0.0944, 0.25], ["Fe", "4c", 0, 0.827, 0.25], ["Pu", "8f", 0, 0.3676, 0.0522], ["N", "4a", 0, 0, 0], ["N", "4c", 0, 0.4107, 0.25], ["N", "8f", 0, 0.2529, 0.6067]], "relaxed_in": "r²SCAN", "starting_structure": "a calculated one from the Alexandria database"}, "ground_state": {"method": "r²SCAN", "program": "dft", "energy_above_hull_meV_per_atom": 0, "magnetic_order": "ferrimagnetic"}, "notes_on_the_results": {"notes": ["In 10²¹ V/m², Vzz comes out as +15.1 (asymmetry 0.64) at Pu. That isn't given as a value, since the f shell may be partly filled, and this calculation can't be relied on for which of its orbitals are filled.", "By Löwdin's projections, N1's p orbital along the axis of Vzz holds 1.26 electrons, and the two across it 1.36 each on average; N2's p orbital along the axis of Vzz holds 1.40 electrons, and the two across it 1.39 each on average; N3's p orbital along the axis of Vzz holds 1.34 electrons, and the two across it 1.37 each on average. These counts move charge from anions to cations, so they compare only between sites with like neighbours, and to about 0.03 electron. In our tests an imbalance of under 0.2 electron followed the gradient poorly.", "At Ba and Fe, a coarser mesh of k-points may change the gradient by up to a quarter, or by 0.04 × 10²¹ V/m² where it is small.", "The remaining notes are on the crystal's structure and ground state.", "Without a U, r²SCAN may turn an insulating nitride with moments into a metal: in our tests HSE06 opened a gap of over 0.3 eV in 12 of 40 such metals."]}, "run_times": {"this_property": ["r²SCAN single point with electric field gradients, 2 runs (16 atoms, spin-polarised): 78 s (432 k-points) and 2.6 min (768 k-points) on 16 vCPUs (AMD EPYC).", "r²SCAN single point (16 atoms, 432 k-points, spin-polarised): 93 s on 16 vCPUs (AMD EPYC).", "Together these used 87 vCPU-minutes."]}}